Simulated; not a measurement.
{"material": "amorphous Ti₀.₆Sr₀.₄O₁.₆ on GaN", "family": "amorphous insulators on GaN and silicon carbide", "design": {"channel": "GaN", "host": "Ti", "guest": "Sr", "share": 0.4, "nitrogen": 0}, "what": "one periodic stack of amorphous Ti₀.₆Sr₀.₄O₁.₆ and GaN(0001), with two interfaces", "formula": "Ga120Sr16Ti24H18N120O73", "method": "Quenched from the melt with the learned potential PET-MAD, and partly relaxed in r²SCAN with the channel's inner planes held. The barriers use this stack's line-up, HSE06 edges for the channel, and dielectric-dependent PBE0 edges for the vibrating glass. The channel is two mirrored halves, whose backs are capped with hydrogen and face each other across a gap.", "check_against_measurements": {"summary": "Barriers for holes were compared with 18 photoemission values from three groups, mostly of simple oxides on GaN. A change of insulator within one group's values was 0.63 eV off, against 1.03 eV for predicting no change, but among the metal oxides alone it was hardly better than predicting no change. Barriers for electrons failed the same check (1.6 eV off, no better than no change), and oxynitrides, the interface's own dipole and the other properties are unchecked.", "properties": {"barrier for holes": {"bar": "missed, with an error in a change of 0.63 eV, where 0.5 was allowed and predicting no change gives 1.03", "least_change_taken_as_resolved": "0.65 eV"}}, "failed": {"barrier for electrons": "an error in a change of 1.63 eV, against a bar of 0.50 and 1.60 for predicting no change"}}, "known_limit": "Against 12 measured cases on GaN and SiC, ten of this method's conduction edges were within about 0.8 eV, as often high as low. MgO's was about 3 eV too low, and that of an oxide of Al and Ti 1.5 eV too high. So a change in the barrier for electrons between insulators was no better than predicting none.", "caveats": ["By our own rule, a cell is partly crystallised if its cations' strongest Bragg peak is over half a perfect crystal's. Glassy ones have 0.15 to 0.4 of it, and some lie between.", "The hybrid's gaps of these glasses can miss those of real films by about 2 eV either way. Silica's is 9.9 eV against a measured 8.9 (Afanas'ev and Stesmans, 2000), and MgO's barriers on GaN are 2.3 eV for holes and 0.1 for electrons, against a measured 1.2 and 2.8 (Supardan and colleagues, 2019)."], "against_photoemission": "This very pair wasn't compared. In the check's TiO₂ on GaN, the insulator's conduction edge over the channel's valence edge is 0.53 eV above one group's measured value, and the barrier for holes is 0.34 eV above one group's measured value. This design may miss by another amount.", "quench_ps": 13.8, "partly_crystallised": false, "strongest_bragg_peak_of_the_cations": 0.279, "barriers_ev": {"electrons": 1.689, "holes": 0.77}, "r2scan_gap_at_one_k_point_ev": 2.398, "largest_force_left_ev_angstrom": 0.114, "structure_from_learned_potential": {"lattice_angstrom": [[9.567, 5.524, 0.0], [-9.567, 5.524, 0.0], [0.0, 0.0, 46.585]], "sites_fractional": [["Ga", 0.9959, 0.5012, 0.602], ["Ga", 0.1647, 0.8351, 0.6012], ["Ga", 0.9972, 0.9999, 0.6013], ["Ga", 0.1673, 0.3354, 0.601], ["Ga", 0.3326, 0.6685, 0.6019], ["Ga", 0.3302, 0.1667, 0.6013], ["Ga", 0.5025, 0.5029, 0.6028], ["Ga", 0.6655, 0.8319, 0.6047], ["Ga", 0.4986, 0.0048, 0.6037], ["Ga", 0.6665, 0.336, 0.6021], ["Ga", 0.8325, 0.6674, 0.6014], ["Ga", 0.8333, 0.1674, 0.6004], ["N", 0.1645, 0.6676, 0.5885], ["N", 0.3335, 0.0009, 0.5882], ["N", 0.1637, 0.1671, 0.5882], ["N", 0.3361, 0.5029, 0.5883], ["N", 0.5006, 0.8377, 0.5904], ["N", 0.4989, 0.3339, 0.5889], ["N", 0.6671, 0.6694, 0.5884], ["N", 0.8293, 0.9983, 0.5884], ["N", 0.6648, 0.1676, 0.5887], ["N", 0.8319, 0.5012, 0.5878], ["N", 0.9982, 0.834, 0.5877], ["N", 0.9991, 0.3355, 0.5882], ["Ga", 0.1664, 0.6667, 0.5465], ["Ga", 0.3338, 1.0, 0.5464], ["Ga", 0.1662, 0.1665, 0.5463], ["Ga", 0.3344, 0.5007, 0.5465], ["Ga", 0.5008, 0.8344, 0.5474], ["Ga", 0.5002, 0.3338, 0.5468], ["Ga", 0.6667, 0.6674, 0.5467], ["Ga", 0.8323, 0.9988, 0.5466], ["Ga", 0.6658, 0.1665, 0.5466], ["Ga", 0.8333, 0.5002, 0.5462], ["Ga", 0.9997, 0.8332, 0.5462], ["Ga", 0.0, 0.3339, 0.5463], ["N", 0.0, 0.5, 0.5328], ["N", 0.1667, 0.8333, 0.5328], ["N", 0.0, 0.0, 0.5328], ["N", 0.1667, 0.3333, 0.5328], ["N", 0.3333, 0.6667, 0.5328], ["N", 0.3333, 0.1667, 0.5328], ["N", 0.5, 0.5, 0.5328], ["N", 0.6667, 0.8333, 0.5328], ["N", 0.5, 0.0, 0.5328], ["N", 0.6667, 0.3333, 0.5328], ["N", 0.8333, 0.6667, 0.5328], ["N", 0.8333, 0.1667, 0.5328], ["Ga", 0.0, 0.5, 0.4908], ["Ga", 0.1667, 0.8333, 0.4908], ["Ga", 0.0, 0.0, 0.4908], ["Ga", 0.1667, 0.3333, 0.4908], ["Ga", 0.3333, 0.6667, 0.4908], ["Ga", 0.3333, 0.1667, 0.4908], ["Ga", 0.5, 0.5, 0.4908], ["Ga", 0.6667, 0.8333, 0.4908], ["Ga", 0.5, 0.0, 0.4908], ["Ga", 0.6667, 0.3333, 0.4908], ["Ga", 0.8333, 0.6667, 0.4908], ["Ga", 0.8333, 0.1667, 0.4908], ["N", 0.1667, 0.6667, 0.477], ["N", 0.3333, 1.0, 0.477], ["N", 0.1667, 0.1667, 0.477], ["N", 0.3333, 0.5, 0.477], ["N", 0.5, 0.8333, 0.477], ["N", 0.5, 0.3333, 0.477], ["N", 0.6667, 0.6667, 0.477], ["N", 0.8333, 1.0, 0.477], ["N", 0.6667, 0.1667, 0.477], ["N", 0.8333, 0.5, 0.477], ["N", 0.0, 0.8333, 0.477], ["N", 1.0, 0.3333, 0.477], ["Ga", 0.1667, 0.6667, 0.435], ["Ga", 0.3333, 1.0, 0.435], ["Ga", 0.1667, 0.1667, 0.435], ["Ga", 0.3333, 0.5, 0.435], ["Ga", 0.5, 0.8333, 0.435], ["Ga", 0.5, 0.3333, 0.435], ["Ga", 0.6667, 0.6667, 0.435], ["Ga", 0.8333, 1.0, 0.435], ["Ga", 0.6667, 0.1667, 0.435], ["Ga", 0.8333, 0.5, 0.435], ["Ga", 0.0, 0.8333, 0.435], ["Ga", 1.0, 0.3333, 0.435], ["N", 0.0, 0.5, 0.4213], ["N", 0.1667, 0.8333, 0.4213], ["N", 0.0, 0.0, 0.4213], ["N", 0.1667, 0.3333, 0.4213], ["N", 0.3333, 0.6667, 0.4213], ["N", 0.3333, 0.1667, 0.4213], ["N", 0.5, 0.5, 0.4213], ["N", 0.6667, 0.8333, 0.4213], ["N", 0.5, 0.0, 0.4213], ["N", 0.6667, 0.3333, 0.4213], ["N", 0.8333, 0.6667, 0.4213], ["N", 0.8333, 0.1667, 0.4213], ["Ga", 0.0, 0.5, 0.3793], ["Ga", 0.1667, 0.8333, 0.3793], ["Ga", 0.0, 0.0, 0.3793], ["Ga", 0.1667, 0.3333, 0.3793], ["Ga", 0.3333, 0.6667, 0.3793], ["Ga", 0.3333, 0.1667, 0.3793], ["Ga", 0.5, 0.5, 0.3793], ["Ga", 0.6667, 0.8333, 0.3793], ["Ga", 0.5, 0.0, 0.3793], ["Ga", 0.6667, 0.3333, 0.3793], ["Ga", 0.8333, 0.6667, 0.3793], ["Ga", 0.8333, 0.1667, 0.3793], ["N", 0.1667, 0.6667, 0.3655], ["N", 0.3333, 1.0, 0.3655], ["N", 0.1667, 0.1667, 0.3655], ["N", 0.3333, 0.5, 0.3655], ["N", 0.5, 0.8333, 0.3655], ["N", 0.5, 0.3333, 0.3655], ["N", 0.6667, 0.6667, 0.3655], ["N", 0.8333, 1.0, 0.3655], ["N", 0.6667, 0.1667, 0.3655], ["N", 0.8333, 0.5, 0.3655], ["N", 0.0, 0.8333, 0.3655], ["N", 1.0, 0.3333, 0.3655], ["H", 0.3333, 1.0, 0.3436], ["H", 0.1667, 0.1667, 0.3436], ["H", 0.3333, 0.5, 0.3436], ["H", 0.5, 0.8333, 0.3436], ["H", 0.6667, 0.6667, 0.3436], ["H", 0.6667, 0.1667, 0.3436], ["H", 0.8333, 0.5, 0.3436], ["H", 0.0, 0.8333, 0.3436], ["H", 1.0, 0.3333, 0.3436], ["Ga", 0.0018, 0.4995, 0.9982], ["Ga", 0.1709, 0.8376, 0.9977], ["Ga", 0.0011, 0.0034, 0.0013], ["Ga", 0.1633, 0.3316, 0.0011], ["Ga", 0.3352, 0.6663, 0.0019], ["Ga", 0.3308, 0.1669, 0.0001], ["Ga", 0.4987, 0.4961, 0.0014], ["Ga", 0.6671, 0.8342, 0.0016], ["Ga", 0.4991, 0.002, 0.0001], ["Ga", 0.6658, 0.3347, 0.9982], ["Ga", 0.8365, 0.6687, 0.0019], ["Ga", 0.8316, 0.1706, 0.9985], ["N", 0.1671, 0.6682, 0.0125], ["N", 0.3335, 0.0016, 0.0138], ["N", 0.1659, 0.1673, 0.0148], ["N", 0.3319, 0.4972, 0.0144], ["N", 0.5016, 0.8362, 0.014], ["N", 0.5001, 0.3318, 0.0139], ["N", 0.6661, 0.6658, 0.0143], ["N", 0.8318, 0.0033, 0.0134], ["N", 0.6659, 0.1691, 0.0135], ["N", 0.8345, 0.4996, 0.0126], ["N", 0.0048, 0.8365, 0.0139], ["N", 0.9976, 0.3338, 0.014], ["Ga", 0.1659, 0.667, 0.0551], ["Ga", 0.3331, 1.0, 0.0555], ["Ga", 0.167, 0.1669, 0.0562], ["Ga", 0.3329, 0.4991, 0.0562], ["Ga", 0.5005, 0.8344, 0.0561], ["Ga", 0.5004, 0.3326, 0.0557], ["Ga", 0.6666, 0.6664, 0.0562], ["Ga", 0.8334, 0.0014, 0.0557], ["Ga", 0.6669, 0.1673, 0.0553], ["Ga", 0.8335, 0.4989, 0.0552], ["Ga", 0.0018, 0.8342, 0.0557], ["Ga", 0.9993, 0.3333, 0.0556], ["N", 0.0, 0.5, 0.0695], ["N", 0.1667, 0.8333, 0.0695], ["N", 0.0, 0.0, 0.0695], ["N", 0.1667, 0.3333, 0.0695], ["N", 0.3333, 0.6667, 0.0695], ["N", 0.3333, 0.1667, 0.0695], ["N", 0.5, 0.5, 0.0695], ["N", 0.6667, 0.8333, 0.0695], ["N", 0.5, 0.0, 0.0695], ["N", 0.6667, 0.3333, 0.0695], ["N", 0.8333, 0.6667, 0.0695], ["N", 0.8333, 0.1667, 0.0695], ["Ga", 0.0, 0.5, 0.1115], ["Ga", 0.1667, 0.8333, 0.1115], ["Ga", 0.0, 0.0, 0.1115], ["Ga", 0.1667, 0.3333, 0.1115], ["Ga", 0.3333, 0.6667, 0.1115], ["Ga", 0.3333, 0.1667, 0.1115], ["Ga", 0.5, 0.5, 0.1115], ["Ga", 0.6667, 0.8333, 0.1115], ["Ga", 0.5, 0.0, 0.1115], ["Ga", 0.6667, 0.3333, 0.1115], ["Ga", 0.8333, 0.6667, 0.1115], ["Ga", 0.8333, 0.1667, 0.1115], ["N", 0.1667, 0.6667, 0.1252], ["N", 0.3333, 1.0, 0.1252], ["N", 0.1667, 0.1667, 0.1252], ["N", 0.3333, 0.5, 0.1252], ["N", 0.5, 0.8333, 0.1252], ["N", 0.5, 0.3333, 0.1252], ["N", 0.6667, 0.6667, 0.1252], ["N", 0.8333, 1.0, 0.1252], ["N", 0.6667, 0.1667, 0.1252], ["N", 0.8333, 0.5, 0.1252], ["N", 0.0, 0.8333, 0.1252], ["N", 1.0, 0.3333, 0.1252], ["Ga", 0.1667, 0.6667, 0.1673], ["Ga", 0.3333, 1.0, 0.1673], ["Ga", 0.1667, 0.1667, 0.1673], ["Ga", 0.3333, 0.5, 0.1673], ["Ga", 0.5, 0.8333, 0.1673], ["Ga", 0.5, 0.3333, 0.1673], ["Ga", 0.6667, 0.6667, 0.1673], ["Ga", 0.8333, 1.0, 0.1673], ["Ga", 0.6667, 0.1667, 0.1673], ["Ga", 0.8333, 0.5, 0.1673], ["Ga", 0.0, 0.8333, 0.1673], ["Ga", 1.0, 0.3333, 0.1673], ["N", 0.0, 0.5, 0.181], ["N", 0.1667, 0.8333, 0.181], ["N", 0.0, 0.0, 0.181], ["N", 0.1667, 0.3333, 0.181], ["N", 0.3333, 0.6667, 0.181], ["N", 0.3333, 0.1667, 0.181], ["N", 0.5, 0.5, 0.181], ["N", 0.6667, 0.8333, 0.181], ["N", 0.5, 0.0, 0.181], ["N", 0.6667, 0.3333, 0.181], ["N", 0.8333, 0.6667, 0.181], ["N", 0.8333, 0.1667, 0.181], ["Ga", 0.0, 0.5, 0.223], ["Ga", 0.1667, 0.8333, 0.223], ["Ga", 0.0, 0.0, 0.223], ["Ga", 0.1667, 0.3333, 0.223], ["Ga", 0.3333, 0.6667, 0.223], ["Ga", 0.3333, 0.1667, 0.223], ["Ga", 0.5, 0.5, 0.223], ["Ga", 0.6667, 0.8333, 0.223], ["Ga", 0.5, 0.0, 0.223], ["Ga", 0.6667, 0.3333, 0.223], ["Ga", 0.8333, 0.6667, 0.223], ["Ga", 0.8333, 0.1667, 0.223], ["N", 0.1667, 0.6667, 0.2367], ["N", 0.3333, 1.0, 0.2367], ["N", 0.1667, 0.1667, 0.2367], ["N", 0.3333, 0.5, 0.2367], ["N", 0.5, 0.8333, 0.2367], ["N", 0.5, 0.3333, 0.2367], ["N", 0.6667, 0.6667, 0.2367], ["N", 0.8333, 1.0, 0.2367], ["N", 0.6667, 0.1667, 0.2367], ["N", 0.8333, 0.5, 0.2367], ["N", 0.0, 0.8333, 0.2367], ["N", 1.0, 0.3333, 0.2367], ["H", 0.3333, 1.0, 0.2586], ["H", 0.1667, 0.1667, 0.2586], ["H", 0.3333, 0.5, 0.2586], ["H", 0.5, 0.8333, 0.2586], ["H", 0.6667, 0.6667, 0.2586], ["H", 0.6667, 0.1667, 0.2586], ["H", 0.8333, 0.5, 0.2586], ["H", 0.0, 0.8333, 0.2586], ["H", 1.0, 0.3333, 0.2586], ["O", 0.4763, 0.1759, 0.9204], ["Ti", 0.5763, 0.4315, 0.8108], ["Ti", 0.0725, 0.4817, 0.8785], ["O", 0.5279, 0.5141, 0.6418], ["Ti", 0.1592, 0.1837, 0.9351], ["O", 0.0136, 0.4904, 0.9585], ["O", 0.4998, 0.4917, 0.961], ["Sr", 0.4713, 0.0252, 0.7877], ["O", 0.1608, 0.8653, 0.6403], ["O", 0.8424, 0.6614, 0.6415], ["O", 0.6853, 0.0343, 0.6842], ["O", 0.6626, 0.8161, 0.6447], ["Sr", 0.2372, 0.7792, 0.8442], ["Ti", 0.8429, 0.0049, 0.6676], ["Ti", 0.6397, 0.1593, 0.94], ["O", 0.0987, 0.4532, 0.7768], ["O", 0.2054, 0.1018, 0.8625], ["Ti", 0.1478, 0.6328, 0.7745], ["O", 0.8225, 0.7838, 0.9094], ["O", 0.1375, 0.9634, 0.6871], ["O", 0.7059, 0.24, 0.8537], ["O", 0.9848, 0.001, 0.9615], ["Ti", 0.1673, 0.0534, 0.8259], ["Ti", 0.5074, 0.6526, 0.9447], ["O", 0.1909, 0.4854, 0.6916], ["O", 0.741, 0.5955, 0.8234], ["O", 0.019, 0.182, 0.914], ["Sr", 0.5904, 0.726, 0.7793], ["O", 0.6999, 0.3413, 0.6413], ["O", 0.6991, 0.9237, 0.7466], ["O", 0.4236, 0.1437, 0.7504], ["Sr", 0.4576, 0.1349, 0.8672], ["O", 0.3047, 0.8685, 0.6941], ["O", 0.0422, 0.6252, 0.8839], ["O", 0.8817, 0.3447, 0.9081], ["Ti", 0.3254, 0.0246, 0.663], ["O", 0.2279, 0.5624, 0.8574], ["O", 0.1494, 0.4594, 0.9125], ["O", 0.718, 0.0559, 0.8019], ["O", 0.237, 0.2141, 0.7254], ["Sr", 0.6143, 0.6258, 0.8706], ["O", 0.0208, 0.6495, 0.8003], ["O", 0.6747, 0.8108, 0.9605], ["O", 0.1446, 0.0211, 0.9191], ["O", 0.9751, 0.3177, 0.8567], ["O", 0.3244, 0.7484, 0.7845], ["Sr", 0.9687, 0.9813, 0.8799], ["Sr", 0.9402, 0.9454, 0.7324], ["O", 0.6098, 0.462, 0.9085], ["Sr", 0.9903, 0.344, 0.7231], ["O", 0.3124, 0.6587, 0.6414], ["Sr", 0.338, 0.3462, 0.6767], ["Ti", 0.9011, 0.7266, 0.8051], ["O", 0.7022, 0.5157, 0.6876], ["O", 0.3729, 0.6674, 0.9633], ["O", 0.8526, 0.6916, 0.9624], ["Ti", 0.65, 0.9516, 0.8364], ["Ti", 0.8254, 0.4952, 0.667], ["O", 0.6342, 0.3193, 0.796], ["Sr", 0.8624, 0.3426, 0.8105], ["Sr", 0.6357, 0.3503, 0.7412], ["O", 0.8377, 0.8346, 0.684], ["Ti", 0.4871, 0.3434, 0.9327], ["O", 0.9877, 0.6815, 0.6861], ["Sr", 0.248, 0.3414, 0.8613], ["Sr", 0.2301, 0.3259, 0.7708], ["O", 0.1289, 0.3035, 0.9622], ["Ti", 0.1384, 0.7815, 0.7119], ["Ti", 0.2915, 0.0889, 0.7244], ["O", 0.3132, 0.1726, 0.9609], ["O", 0.3189, 0.1568, 0.6407], ["Ti", 0.7005, 0.1768, 0.6633], ["O", 0.4887, 0.946, 0.8416], ["O", 0.2043, 0.855, 0.9585], ["O", 0.4961, 0.4726, 0.7809], ["O", 0.6179, 0.7799, 0.8305], ["O", 0.9976, 0.5006, 0.6425], ["O", 0.9715, 0.9791, 0.6408], ["Ti", 0.0037, 0.339, 0.9367], ["O", 0.8065, 0.3344, 0.6878], ["O", 0.1745, 0.3562, 0.6402], ["Ti", 0.847, 0.8359, 0.9457], ["O", 0.8172, 0.1952, 0.959], ["O", 0.3096, 0.9194, 0.9016], ["O", 0.5058, 0.0147, 0.9603], ["O", 0.1096, 0.6366, 0.7355], ["Ti", 0.16, 0.5008, 0.6557], ["Ti", 0.6549, 0.651, 0.6672], ["O", 0.7857, 0.0311, 0.8647], ["O", 0.297, 0.0087, 0.8177], ["O", 0.6531, 0.3333, 0.958], ["O", 0.9897, 0.8835, 0.8285], ["O", 0.5349, 0.6287, 0.6931], ["O", 0.8411, 0.763, 0.7734], ["O", 0.4959, 0.0352, 0.6448], ["O", 0.479, 0.3879, 0.8442], ["O", 0.1772, 0.2103, 0.8134], ["O", 0.9702, 0.1532, 0.7582], ["Sr", 0.4733, 0.8042, 0.6799], ["O", 0.767, 0.2341, 0.7522], ["Ti", 0.8004, 0.2007, 0.8779], ["Ti", 0.9985, 0.8404, 0.663], ["Ti", 0.2929, 0.0055, 0.9321], ["O", 0.1488, 0.9079, 0.7394], ["O", 0.3193, 0.3128, 0.9152], ["O", 0.6568, 0.097, 0.9062], ["Ti", 0.7884, 0.0886, 0.7639], ["Sr", 0.2519, 0.7039, 0.9248], ["O", 0.413, 0.1558, 0.6914], ["Sr", 0.8516, 0.5439, 0.9227], ["O", 0.4776, 0.6636, 0.9092], ["O", 0.9543, 0.1173, 0.6925], ["O", 0.8225, 0.1502, 0.6405]]}, "structure_after_r2scan": {"lattice_angstrom": [[9.567, 5.524, 0.0], [-9.567, 5.524, 0.0], [0.0, 0.0, 46.585]], "sites_fractional": [["Ga", 0.9968, 0.5004, 0.6023], ["Ga", 0.1652, 0.8345, 0.6012], ["Ga", 0.9973, 0.9989, 0.6015], ["Ga", 0.1682, 0.3346, 0.6011], ["Ga", 0.3331, 0.6675, 0.602], ["Ga", 0.331, 0.1663, 0.6013], ["Ga", 0.5032, 0.5023, 0.6029], ["Ga", 0.666, 0.8309, 0.6047], ["Ga", 0.4992, 0.0042, 0.6036], ["Ga", 0.6674, 0.335, 0.6022], ["Ga", 0.8333, 0.6666, 0.6016], ["Ga", 0.8337, 0.1665, 0.6006], ["N", 0.165, 0.6669, 0.5886], ["N", 0.3341, 0.0005, 0.5882], ["N", 0.1641, 0.1661, 0.5883], ["N", 0.3368, 0.5024, 0.5883], ["N", 0.501, 0.8368, 0.5904], ["N", 0.5, 0.3334, 0.589], ["N", 0.668, 0.6687, 0.5885], ["N", 0.8298, 0.9977, 0.5885], ["N", 0.6657, 0.167, 0.5886], ["N", 0.8328, 0.5004, 0.588], ["N", 0.9987, 0.8335, 0.5877], ["N", 0.9998, 0.3347, 0.5884], ["Ga", 0.1664, 0.6666, 0.5467], ["Ga", 0.3339, 0.0, 0.5465], ["Ga", 0.1661, 0.1664, 0.5464], ["Ga", 0.3345, 0.5006, 0.5466], ["Ga", 0.5008, 0.8343, 0.5475], ["Ga", 0.5003, 0.3338, 0.5469], ["Ga", 0.6669, 0.6673, 0.5469], ["Ga", 0.8323, 0.9988, 0.5467], ["Ga", 0.666, 0.1665, 0.5467], ["Ga", 0.8334, 0.5002, 0.5464], ["Ga", 0.9996, 0.8331, 0.5463], ["Ga", 0.0, 0.3338, 0.5465], ["N", 0.0, 0.5, 0.5328], ["N", 0.1667, 0.8333, 0.5328], ["N", 0.0, 0.0, 0.5328], ["N", 0.1667, 0.3333, 0.5328], ["N", 0.3333, 0.6667, 0.5328], ["N", 0.3333, 0.1667, 0.5328], ["N", 0.5, 0.5, 0.5328], ["N", 0.6667, 0.8333, 0.5328], ["N", 0.5, 0.0, 0.5328], ["N", 0.6667, 0.3333, 0.5328], ["N", 0.8333, 0.6667, 0.5328], ["N", 0.8333, 0.1667, 0.5328], ["Ga", 0.0, 0.5, 0.4908], ["Ga", 0.1667, 0.8333, 0.4908], ["Ga", 0.0, 0.0, 0.4908], ["Ga", 0.1667, 0.3333, 0.4908], ["Ga", 0.3333, 0.6667, 0.4908], ["Ga", 0.3333, 0.1667, 0.4908], ["Ga", 0.5, 0.5, 0.4908], ["Ga", 0.6667, 0.8333, 0.4908], ["Ga", 0.5, 0.0, 0.4908], ["Ga", 0.6667, 0.3333, 0.4908], ["Ga", 0.8333, 0.6667, 0.4908], ["Ga", 0.8333, 0.1667, 0.4908], ["N", 0.1667, 0.6667, 0.477], ["N", 0.3333, 1.0, 0.477], ["N", 0.1667, 0.1667, 0.477], ["N", 0.3333, 0.5, 0.477], ["N", 0.5, 0.8333, 0.477], ["N", 0.5, 0.3333, 0.477], ["N", 0.6667, 0.6667, 0.477], ["N", 0.8333, 1.0, 0.477], ["N", 0.6667, 0.1667, 0.477], ["N", 0.8333, 0.5, 0.477], ["N", 0.0, 0.8333, 0.477], ["N", 1.0, 0.3333, 0.477], ["Ga", 0.1667, 0.6667, 0.435], ["Ga", 0.3333, 1.0, 0.435], ["Ga", 0.1667, 0.1667, 0.435], ["Ga", 0.3333, 0.5, 0.435], ["Ga", 0.5, 0.8333, 0.435], ["Ga", 0.5, 0.3333, 0.435], ["Ga", 0.6667, 0.6667, 0.435], ["Ga", 0.8333, 1.0, 0.435], ["Ga", 0.6667, 0.1667, 0.435], ["Ga", 0.8333, 0.5, 0.435], ["Ga", 0.0, 0.8333, 0.435], ["Ga", 1.0, 0.3333, 0.435], ["N", 0.0, 0.5, 0.4213], ["N", 0.1667, 0.8333, 0.4213], ["N", 0.0, 0.0, 0.4213], ["N", 0.1667, 0.3333, 0.4213], ["N", 0.3333, 0.6667, 0.4213], ["N", 0.3333, 0.1667, 0.4213], ["N", 0.5, 0.5, 0.4213], ["N", 0.6667, 0.8333, 0.4213], ["N", 0.5, 0.0, 0.4213], ["N", 0.6667, 0.3333, 0.4213], ["N", 0.8333, 0.6667, 0.4213], ["N", 0.8333, 0.1667, 0.4213], ["Ga", 0.0, 0.5, 0.3793], ["Ga", 0.1667, 0.8333, 0.3793], ["Ga", 0.0, 0.0, 0.3793], ["Ga", 0.1667, 0.3333, 0.3793], ["Ga", 0.3333, 0.6667, 0.3793], ["Ga", 0.3333, 0.1667, 0.3793], ["Ga", 0.5, 0.5, 0.3793], ["Ga", 0.6667, 0.8333, 0.3793], ["Ga", 0.5, 0.0, 0.3793], ["Ga", 0.6667, 0.3333, 0.3793], ["Ga", 0.8333, 0.6667, 0.3793], ["Ga", 0.8333, 0.1667, 0.3793], ["N", 0.1667, 0.6667, 0.3655], ["N", 0.3333, 1.0, 0.3655], ["N", 0.1667, 0.1667, 0.3655], ["N", 0.3333, 0.5, 0.3655], ["N", 0.5, 0.8333, 0.3655], ["N", 0.5, 0.3333, 0.3655], ["N", 0.6667, 0.6667, 0.3655], ["N", 0.8333, 1.0, 0.3655], ["N", 0.6667, 0.1667, 0.3655], ["N", 0.8333, 0.5, 0.3655], ["N", 0.0, 0.8333, 0.3655], ["N", 1.0, 0.3333, 0.3655], ["H", 0.3333, 1.0, 0.3436], ["H", 0.1667, 0.1667, 0.3436], ["H", 0.3333, 0.5, 0.3436], ["H", 0.5, 0.8333, 0.3436], ["H", 0.6667, 0.6667, 0.3436], ["H", 0.6667, 0.1667, 0.3436], ["H", 0.8333, 0.5, 0.3436], ["H", 0.0, 0.8333, 0.3436], ["H", 1.0, 0.3333, 0.3436], ["Ga", 0.0028, 0.4977, 0.9978], ["Ga", 0.1711, 0.8356, 0.9981], ["Ga", 0.0017, 0.0015, 0.0013], ["Ga", 0.1635, 0.3297, 0.0011], ["Ga", 0.3362, 0.6652, 0.0013], ["Ga", 0.3316, 0.1658, 0.0004], ["Ga", 0.4994, 0.4952, 0.0012], ["Ga", 0.6678, 0.8329, 0.0012], ["Ga", 0.4991, 0.0007, 0.0002], ["Ga", 0.6663, 0.3332, 0.9983], ["Ga", 0.8367, 0.6667, 0.0021], ["Ga", 0.8318, 0.1691, 0.9986], ["N", 0.168, 0.6663, 0.0125], ["N", 0.3338, 0.0004, 0.014], ["N", 0.1663, 0.1658, 0.0149], ["N", 0.3326, 0.4962, 0.0141], ["N", 0.5024, 0.835, 0.0138], ["N", 0.501, 0.3313, 0.0139], ["N", 0.6667, 0.6649, 0.0143], ["N", 0.8325, 0.0019, 0.0133], ["N", 0.6661, 0.1678, 0.0136], ["N", 0.8355, 0.4979, 0.0127], ["N", 0.0047, 0.8348, 0.014], ["N", 0.9981, 0.3324, 0.014], ["Ga", 0.1661, 0.6666, 0.055], ["Ga", 0.3331, 0.9999, 0.0555], ["Ga", 0.1669, 0.1667, 0.0562], ["Ga", 0.333, 0.4991, 0.0559], ["Ga", 0.5005, 0.8342, 0.0558], ["Ga", 0.5005, 0.3326, 0.0556], ["Ga", 0.6666, 0.6663, 0.0561], ["Ga", 0.8333, 0.0012, 0.0555], ["Ga", 0.6668, 0.1672, 0.0552], ["Ga", 0.8337, 0.4987, 0.0551], ["Ga", 0.0017, 0.834, 0.0557], ["Ga", 0.9992, 0.3333, 0.0555], ["N", 0.0, 0.5, 0.0695], ["N", 0.1667, 0.8333, 0.0695], ["N", 0.0, 0.0, 0.0695], ["N", 0.1667, 0.3333, 0.0695], ["N", 0.3333, 0.6667, 0.0695], ["N", 0.3333, 0.1667, 0.0695], ["N", 0.5, 0.5, 0.0695], ["N", 0.6667, 0.8333, 0.0695], ["N", 0.5, 0.0, 0.0695], ["N", 0.6667, 0.3333, 0.0695], ["N", 0.8333, 0.6667, 0.0695], ["N", 0.8333, 0.1667, 0.0695], ["Ga", 0.0, 0.5, 0.1115], ["Ga", 0.1667, 0.8333, 0.1115], ["Ga", 0.0, 0.0, 0.1115], ["Ga", 0.1667, 0.3333, 0.1115], ["Ga", 0.3333, 0.6667, 0.1115], ["Ga", 0.3333, 0.1667, 0.1115], ["Ga", 0.5, 0.5, 0.1115], ["Ga", 0.6667, 0.8333, 0.1115], ["Ga", 0.5, 0.0, 0.1115], ["Ga", 0.6667, 0.3333, 0.1115], ["Ga", 0.8333, 0.6667, 0.1115], ["Ga", 0.8333, 0.1667, 0.1115], ["N", 0.1667, 0.6667, 0.1252], ["N", 0.3333, 1.0, 0.1252], ["N", 0.1667, 0.1667, 0.1252], ["N", 0.3333, 0.5, 0.1252], ["N", 0.5, 0.8333, 0.1252], ["N", 0.5, 0.3333, 0.1252], ["N", 0.6667, 0.6667, 0.1252], ["N", 0.8333, 1.0, 0.1252], ["N", 0.6667, 0.1667, 0.1252], ["N", 0.8333, 0.5, 0.1252], ["N", 0.0, 0.8333, 0.1252], ["N", 1.0, 0.3333, 0.1252], ["Ga", 0.1667, 0.6667, 0.1673], ["Ga", 0.3333, 1.0, 0.1673], ["Ga", 0.1667, 0.1667, 0.1673], ["Ga", 0.3333, 0.5, 0.1673], ["Ga", 0.5, 0.8333, 0.1673], ["Ga", 0.5, 0.3333, 0.1673], ["Ga", 0.6667, 0.6667, 0.1673], ["Ga", 0.8333, 1.0, 0.1673], ["Ga", 0.6667, 0.1667, 0.1673], ["Ga", 0.8333, 0.5, 0.1673], ["Ga", 0.0, 0.8333, 0.1673], ["Ga", 1.0, 0.3333, 0.1673], ["N", 0.0, 0.5, 0.181], ["N", 0.1667, 0.8333, 0.181], ["N", 0.0, 0.0, 0.181], ["N", 0.1667, 0.3333, 0.181], ["N", 0.3333, 0.6667, 0.181], ["N", 0.3333, 0.1667, 0.181], ["N", 0.5, 0.5, 0.181], ["N", 0.6667, 0.8333, 0.181], ["N", 0.5, 0.0, 0.181], ["N", 0.6667, 0.3333, 0.181], ["N", 0.8333, 0.6667, 0.181], ["N", 0.8333, 0.1667, 0.181], ["Ga", 0.0, 0.5, 0.223], ["Ga", 0.1667, 0.8333, 0.223], ["Ga", 0.0, 0.0, 0.223], ["Ga", 0.1667, 0.3333, 0.223], ["Ga", 0.3333, 0.6667, 0.223], ["Ga", 0.3333, 0.1667, 0.223], ["Ga", 0.5, 0.5, 0.223], ["Ga", 0.6667, 0.8333, 0.223], ["Ga", 0.5, 0.0, 0.223], ["Ga", 0.6667, 0.3333, 0.223], ["Ga", 0.8333, 0.6667, 0.223], ["Ga", 0.8333, 0.1667, 0.223], ["N", 0.1667, 0.6667, 0.2367], ["N", 0.3333, 1.0, 0.2367], ["N", 0.1667, 0.1667, 0.2367], ["N", 0.3333, 0.5, 0.2367], ["N", 0.5, 0.8333, 0.2367], ["N", 0.5, 0.3333, 0.2367], ["N", 0.6667, 0.6667, 0.2367], ["N", 0.8333, 1.0, 0.2367], ["N", 0.6667, 0.1667, 0.2367], ["N", 0.8333, 0.5, 0.2367], ["N", 0.0, 0.8333, 0.2367], ["N", 1.0, 0.3333, 0.2367], ["H", 0.3333, 1.0, 0.2586], ["H", 0.1667, 0.1667, 0.2586], ["H", 0.3333, 0.5, 0.2586], ["H", 0.5, 0.8333, 0.2586], ["H", 0.6667, 0.6667, 0.2586], ["H", 0.6667, 0.1667, 0.2586], ["H", 0.8333, 0.5, 0.2586], ["H", 0.0, 0.8333, 0.2586], ["H", 1.0, 0.3333, 0.2586], ["O", 0.4785, 0.1728, 0.9205], ["Ti", 0.5773, 0.4185, 0.8109], ["Ti", 0.0734, 0.472, 0.8782], ["O", 0.5278, 0.5126, 0.6418], ["Ti", 0.1641, 0.1788, 0.9355], ["O", 0.0158, 0.4859, 0.9582], ["O", 0.5034, 0.4906, 0.9609], ["Sr", 0.4773, 0.02, 0.7886], ["O", 0.1613, 0.8622, 0.6402], ["O", 0.8439, 0.6597, 0.6414], ["O", 0.6842, 0.0295, 0.6842], ["O", 0.6631, 0.8141, 0.6446], ["Sr", 0.2437, 0.7634, 0.8415], ["Ti", 0.8426, 0.0002, 0.6677], ["Ti", 0.6402, 0.1555, 0.9402], ["O", 0.0992, 0.4434, 0.7764], ["O", 0.2084, 0.0936, 0.8631], ["Ti", 0.1492, 0.6227, 0.7742], ["O", 0.8287, 0.7775, 0.9097], ["O", 0.1403, 0.965, 0.6864], ["O", 0.7045, 0.2326, 0.854], ["O", 0.988, 0.9948, 0.9616], ["Ti", 0.1698, 0.0411, 0.8268], ["Ti", 0.5099, 0.65, 0.9442], ["O", 0.193, 0.4817, 0.6915], ["O", 0.7471, 0.5775, 0.8232], ["O", 0.0195, 0.1755, 0.9149], ["Sr", 0.5935, 0.7156, 0.7796], ["O", 0.7008, 0.3381, 0.6413], ["O", 0.6991, 0.9154, 0.7474], ["O", 0.4267, 0.1231, 0.749], ["Sr", 0.4568, 0.1197, 0.8679], ["O", 0.3051, 0.8675, 0.6943], ["O", 0.045, 0.6167, 0.8838], ["O", 0.8832, 0.338, 0.908], ["Ti", 0.3245, 0.0228, 0.6627], ["O", 0.2281, 0.5483, 0.8569], ["O", 0.1506, 0.4514, 0.9124], ["O", 0.7239, 0.0509, 0.8028], ["O", 0.2489, 0.2135, 0.7262], ["Sr", 0.6258, 0.6187, 0.8704], ["O", 0.0229, 0.6394, 0.7999], ["O", 0.6772, 0.8077, 0.9603], ["O", 0.1513, 0.0186, 0.9195], ["O", 0.973, 0.308, 0.8564], ["O", 0.3227, 0.7381, 0.7861], ["Sr", 0.9721, 0.9773, 0.8806], ["Sr", 0.935, 0.932, 0.7328], ["O", 0.6154, 0.4581, 0.9086], ["Sr", 0.9912, 0.3317, 0.7228], ["O", 0.3132, 0.6565, 0.6415], ["Sr", 0.3414, 0.3444, 0.6772], ["Ti", 0.904, 0.7159, 0.8055], ["O", 0.7015, 0.512, 0.6872], ["O", 0.375, 0.666, 0.9627], ["O", 0.8524, 0.6856, 0.9626], ["Ti", 0.6558, 0.9421, 0.8368], ["Ti", 0.8248, 0.4891, 0.6672], ["O", 0.6266, 0.2999, 0.7958], ["Sr", 0.8598, 0.3357, 0.8107], ["Sr", 0.6342, 0.333, 0.7401], ["O", 0.8376, 0.8311, 0.6838], ["Ti", 0.4908, 0.3411, 0.9327], ["O", 0.9878, 0.6798, 0.6863], ["Sr", 0.255, 0.3345, 0.8613], ["Sr", 0.2319, 0.3176, 0.7716], ["O", 0.1296, 0.2983, 0.9625], ["Ti", 0.1386, 0.7743, 0.7122], ["Ti", 0.293, 0.0804, 0.7238], ["O", 0.3159, 0.1707, 0.9614], ["O", 0.3203, 0.1562, 0.6406], ["Ti", 0.6969, 0.1704, 0.6634], ["O", 0.493, 0.9328, 0.8422], ["O", 0.2035, 0.8497, 0.9592], ["O", 0.4985, 0.4632, 0.7815], ["O", 0.6279, 0.7718, 0.8304], ["O", 0.9982, 0.4978, 0.6427], ["O", 0.9705, 0.9753, 0.6407], ["Ti", 0.0054, 0.3305, 0.9364], ["O", 0.8039, 0.3292, 0.6882], ["O", 0.1764, 0.3537, 0.6403], ["Ti", 0.8491, 0.8305, 0.9459], ["O", 0.8158, 0.1901, 0.9592], ["O", 0.3146, 0.9134, 0.9031], ["O", 0.5024, 0.0124, 0.9605], ["O", 0.1157, 0.6308, 0.735], ["Ti", 0.1614, 0.4978, 0.6558], ["Ti", 0.6563, 0.6485, 0.6672], ["O", 0.7872, 0.0234, 0.8656], ["O", 0.3017, 0.9987, 0.819], ["O", 0.6539, 0.33, 0.9582], ["O", 0.9919, 0.8709, 0.8293], ["O", 0.5361, 0.6262, 0.6932], ["O", 0.8425, 0.7533, 0.7741], ["O", 0.4968, 0.0328, 0.6445], ["O", 0.4838, 0.3811, 0.8445], ["O", 0.182, 0.1975, 0.8135], ["O", 0.9721, 0.1424, 0.7581], ["Sr", 0.4722, 0.7998, 0.6804], ["O", 0.7722, 0.2273, 0.7528], ["Ti", 0.8003, 0.1943, 0.878], ["Ti", 0.9997, 0.8375, 0.663], ["Ti", 0.2991, 0.001, 0.9332], ["O", 0.1452, 0.9007, 0.7388], ["O", 0.3221, 0.3095, 0.9155], ["O", 0.6564, 0.0916, 0.9066], ["Ti", 0.7913, 0.0806, 0.7646], ["Sr", 0.2442, 0.6943, 0.9253], ["O", 0.4161, 0.1536, 0.691], ["Sr", 0.8558, 0.539, 0.9229], ["O", 0.4854, 0.6577, 0.9084], ["O", 0.9547, 0.1135, 0.6925], ["O", 0.8204, 0.1464, 0.6406]]}, "definitions": "The barrier for holes is the channel's valence edge less the insulator's, and that for electrons is the insulator's conduction edge less the channel's. By our own rule, the glass's valence edge passes over one filled level for every 20 anions, which in oxides usually puts it 0.2 to 0.7 eV under the highest, and with nitrogen can put it further. Its conduction edge passes over up to as many empty levels that are spread over fewer than ten atoms.", "run_times": ["r²SCAN and HSE06 on the channel's crystal (4 atoms): 11 s on 16 vCPUs (Intel Xeon).", "melt, quench and vibrations of the glass with PET-MAD, 6 runs (104 atoms): 2,027 to 2,237 s each on 4 vCPUs (AMD EPYC).", "r²SCAN relaxation of the glass in the DFT code, 6 runs (104 atoms): 113 to 345 s each on 16 vCPUs (AMD EPYC).", "levels of the glass in the DFT code, once with HSE06 and twice with dielectric-dependent PBE0, 6 runs (104 atoms): 245 to 674 s each on 16 vCPUs (AMD EPYC, Intel Xeon).", "melt and quench of the insulator on the channel with PET-MAD, 10 runs (281 atoms): 1,000 to 1,819 s each on 16 vCPUs (AMD EPYC).", "r²SCAN relaxation of the stack in the DFT code, 10 runs (371 atoms): 382 to 2,041 s each on 16 vCPUs (AMD EPYC, Intel Xeon)."]}